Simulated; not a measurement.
{"subject": "Segregation of Ge to the coincidence interface of Cu(111) with Si-terminated 3C-SiC(111)", "series": ["Guests at the coincidence interface of Cu(111) with Si-terminated 3C-SiC(111), in which the guest changes", "Ge at the interfaces of Cu (fcc), in which the other material or the faces that meet changes"], "method": "Plane-wave PAW r²SCAN, at a cutoff of 450 eV, with no spin–orbit coupling, zero-point energy or entropy. The periodic cell has 163 sites and one guest for every 0.72 nm² of the interface, 9.1 Å from its images. Its size is fixed, and its second interface, whose atoms are held, is 14.4 Å away across the Cu. The learned potential PET-MAD proposed forms at the interface from 25 starts. r²SCAN relaxed 7 of those forms, mostly the likeliest to be lowest. The perfect crystal, in a cell of 108 sites, was searched likewise. The starts had the guest both on sites and in holes, and an atom that it replaces goes to the perfect crystal. A guest beside a vacancy wasn't tried, and a large one may lie lower there. Nor was it tried on the sites of the SiC or inside that, where it may lie lower. Relaxations ran to 0.015 eV/Å, looser than the program's default, on 6 k-points with a Gaussian smearing of 0.25 eV. Each energy is a single point on 34 k-points, at a smearing of 0.15 eV, with a search for lower electronic states, extrapolated to no smearing. In those the program solves a few k-points and interpolates to the rest, which isn't its default, and the search's trials take a coarser mesh. The other cells' meshes are about as dense. The other methods are such single points on r²SCAN's lowest structures, scaled to their own volume of Cu: PBEsol (390 eV, lengths × 0.9964) and RPBE (390 eV, lengths × 1.0269). Neighbours are an element's atoms up to 1.25 times as far as its nearest. A segregation energy is a form's energy less that of the guest's lowest form in the perfect crystal, so a negative one means that the interface binds it. Whether the guest would dissolve or precipitate isn't tested.", "known_errors": "In our tests on 6 cases at interfaces, twice the area moved the lowest segregation energy by 0.04 eV on average (8% of the mean size, and at most 0.11 eV), and the change in the work of separation by 0.07 eV on average (8% of the mean size, and at most 0.18 eV). Harder searches on other potentials found a form over 0.05 eV lower, in the bulk or at the interface, in none of 20 random cases, and on the faces in 4 of 20. None of those tests had a compound wire or SiO2. ", "lab_check": "Too few measurements could be compared to pass or fail our segregation energies at interfaces. Against the only one, a loosely measured enthalpy at Al's interface with Al₂O₃, r²SCAN bound the guest too weakly, by 57% of the measured size.", "clean_interface": {"method": "r²SCAN", "surface_cells_of_wire_and_partner": [13, 9], "angle_between_their_shortest_lattice_vectors_deg": 13.9, "wire_strain_percent": 0, "partner_principal_strains_percent": [-1.4, -1.4], "wire_thickness_A": 14.4, "partner_thickness_A": 10.3, "wire_atoms_in_a_full_layer": 13, "wire_atoms_added_at_the_interface": 0, "wires_outer_layers": [{"atoms": 13, "spacing_from_the_partners_first_layer_A": 2.2}], "pairs_across_the_interface": {"Cu-C": {"shortest_A": 2.81}, "Cu-Si": {"shortest_A": 2.33, "within_2.92_A": {"pairs_per_nm2": 26.4, "mean_A": 2.55}}}, "work_of_separation_J_m2": 3.3, "work_of_parting_one_layer_within_the_wire_J_m2": 2.95, "found_by": "learned potentials' searches over translations and the number of the wire's atoms, with the lowest forms relaxed in r²SCAN. The orientation and termination were chosen, and the interface was kept sharp."}, "in_the_perfect_crystal": [{"form": "in place of Cu", "r²SCAN": {"site_without_the_guest": {"neighbours": "12 Cu at a mean 2.53 Å", "Voronoi_volume_A3": 11.4}, "guest_to_neighbours_A": {"Cu": [2.55, 2.55, 2.55, 2.55, 2.55, 2.55, 2.55, 2.55, 2.55, 2.55, 2.55, 2.55]}, "guest_Voronoi_volume_A3": 11.8, "largest_move_of_the_host_A": 0.03, "guest_Bader_charge_e": -0.03, "guest_Hirshfeld_moment_muB": 0.0}, "PBEsol": {"guest_Hirshfeld_moment_muB": 0.0}, "RPBE": {"guest_Hirshfeld_moment_muB": 0.0}}], "at_the_interface": [{"form": "in place of Cu, 1.2 Å from the plane", "such_places_per_nm2": 1.39, "r²SCAN": {"site_without_the_guest": {"neighbours": "1 Si at a mean 2.33 Å and 9 Cu at a mean 2.52 Å", "Voronoi_volume_A3": 11.9}, "guest_to_neighbours_A": {"Si": [2.41], "Cu": [2.51, 2.51, 2.52, 2.55, 2.55, 2.55, 2.58, 2.58, 2.58]}, "guest_Voronoi_volume_A3": 12.6, "largest_move_of_the_host_A": 0.12, "guest_Bader_charge_e": -0.31, "guest_Hirshfeld_moment_muB": 0.0, "segregation_energy_eV": -0.45}, "PBEsol": {"guest_Hirshfeld_moment_muB": 0.0}, "RPBE": {"guest_Hirshfeld_moment_muB": 0.0}}, {"form": "in place of Cu, 1.2 Å from the plane", "such_places_per_nm2": 4.17, "r²SCAN": {"site_without_the_guest": {"neighbours": "1 Si at a mean 2.39 Å, 9 Cu at a mean 2.53 Å and 4 C at a mean 3.61 Å", "Voronoi_volume_A3": 12.3}, "guest_to_neighbours_A": {"Si": [2.44], "Cu": [2.47, 2.51, 2.54, 2.54, 2.55, 2.56, 2.57, 2.58, 2.62], "C": [3.36, 3.39, 3.69]}, "guest_Voronoi_volume_A3": 12.7, "largest_move_of_the_host_A": 0.4, "guest_Bader_charge_e": -0.27, "guest_Hirshfeld_moment_muB": 0.0, "segregation_energy_eV": -0.23}}, {"form": "in place of Cu, 1.1 Å from the plane", "such_places_per_nm2": 4.17, "r²SCAN": {"site_without_the_guest": {"neighbours": "1 Si at a mean 2.38 Å, 9 Cu at a mean 2.53 Å and 3 C at a mean 3.47 Å", "Voronoi_volume_A3": 12.3}, "guest_to_neighbours_A": {"Si": [2.44], "Cu": [2.46, 2.52, 2.53, 2.55, 2.55, 2.57, 2.58, 2.59, 2.6], "C": [3.27, 3.53, 3.63]}, "guest_Voronoi_volume_A3": 12.7, "largest_move_of_the_host_A": 0.37, "guest_Bader_charge_e": -0.26, "guest_Hirshfeld_moment_muB": 0.0, "segregation_energy_eV": -0.22}}, {"form": "in place of Cu, 3.2 Å from the plane (the tightest site)", "such_places_per_nm2": 4.17, "r²SCAN": {"site_without_the_guest": {"neighbours": "12 Cu at a mean 2.53 Å", "Voronoi_volume_A3": 11.4}, "guest_to_neighbours_A": {"Cu": [2.52, 2.53, 2.54, 2.54, 2.54, 2.54, 2.55, 2.55, 2.56, 2.56, 2.59, 2.63]}, "guest_Voronoi_volume_A3": 11.8, "largest_move_of_the_host_A": 0.06, "guest_Bader_charge_e": -0.06, "guest_Hirshfeld_moment_muB": 0.0, "segregation_energy_eV": -0.03}}, {"form": "in place of Cu, 3.2 Å from the plane", "such_places_per_nm2": 4.17, "r²SCAN": {"site_without_the_guest": {"neighbours": "12 Cu at a mean 2.54 Å", "Voronoi_volume_A3": 11.6}, "guest_to_neighbours_A": {"Cu": [2.52, 2.53, 2.53, 2.53, 2.54, 2.54, 2.55, 2.57, 2.57, 2.59, 2.64, 2.68]}, "guest_Voronoi_volume_A3": 11.9, "largest_move_of_the_host_A": 0.07, "guest_Bader_charge_e": -0.05, "guest_Hirshfeld_moment_muB": 0.0, "segregation_energy_eV": -0.01}}, {"form": "in place of Cu, 3.2 Å from the plane", "such_places_per_nm2": 1.39, "r²SCAN": {"site_without_the_guest": {"neighbours": "12 Cu at a mean 2.53 Å", "Voronoi_volume_A3": 11.5}, "guest_to_neighbours_A": {"Cu": [2.54, 2.54, 2.54, 2.54, 2.55, 2.55, 2.58, 2.58, 2.58, 2.58, 2.58, 2.58]}, "guest_Voronoi_volume_A3": 11.9, "largest_move_of_the_host_A": 0.05, "guest_Bader_charge_e": -0.04, "guest_Hirshfeld_moment_muB": 0.0, "segregation_energy_eV": 0.01}}, {"form": "in place of Cu, 1.1 Å from the plane (the roomiest site)", "such_places_per_nm2": 4.17, "r²SCAN": {"site_without_the_guest": {"neighbours": "9 Cu at a mean 2.54 Å, 3 Si at a mean 2.83 Å and 3 C at a mean 3.37 Å", "Voronoi_volume_A3": 12.4}, "guest_to_neighbours_A": {"Cu": [2.46, 2.47, 2.5, 2.53, 2.55, 2.55, 2.58, 2.6, 2.63], "Si": [2.62, 3.08], "C": [3.26, 3.46, 3.81]}, "guest_Voronoi_volume_A3": 12.8, "largest_move_of_the_host_A": 0.31, "guest_Bader_charge_e": -0.12, "guest_Hirshfeld_moment_muB": 0.0, "segregation_energy_eV": 0.15}}], "lowest_form": {"segregation_energy_eV": {"r²SCAN": -0.45, "PBEsol": -0.33, "RPBE": -0.38}, "agreement": "The methods agree on the sign. In r²SCAN, PBEsol and RPBE the interface binds the guest. They span 0.12 eV, or 27% of the largest."}, "cohesion": {"method": "The cell is parted between its two materials by 13 Å of vacuum, with a dipole correction, and relaxed. The change in the work of separation is the guest's energy on the faces less that in its lowest form at the interface (Rice and Wang's measure), so a positive one strengthens it and a negative one embrittles it. This is ideal brittle parting, with no plasticity, and it matters only as far as the guest gathers there. r²SCAN relaxed 4 of the potential's forms on the faces. The two materials stay joined at the cell's second interface.", "lab_check": "This sort missed its lab check, of the sign of a guest's effect on adhesion. With the guest in the lowest form that counted on either face, r²SCAN (in some cases r²SCAN+rVV10) had the right sign in 12 of 13 cases where it lowers a measured adhesion, and in 6 of 11 where it raises one (3 of 11 before we found values on oxides' faces unsound, and stopped counting them). With the guest kept on the wire's face those were 9 of 13 and 9 of 11. Most of the measurements are loose, and a bare face can be far more reactive than a real one.", "doubts": ["Some of these results are doubtful; see the notes after them."], "with_the_guest_on_the_face_of_the_wire": {"form": "in place of Cu, 0.2 Å beyond the outermost plane of the face of Cu", "r²SCAN": {"site_without_the_guest": {"neighbours": "9 Cu at a mean 2.52 Å"}, "guest_to_neighbours_A": {"Cu": [2.53, 2.53, 2.54, 2.54, 2.54, 2.54, 2.68, 2.69, 2.69]}, "largest_move_of_the_host_A": 0.03, "guest_Bader_charge_e": -0.1, "guest_Hirshfeld_moment_muB": 0.0, "change_in_work_function_eV": -0.04, "segregation_energy_eV": -0.83}, "PBEsol": {"guest_Hirshfeld_moment_muB": 0.0}, "RPBE": {"guest_Hirshfeld_moment_muB": 0.0}, "change_in_work_of_separation_eV_per_guest": {"r²SCAN": -0.38, "PBEsol": -0.43, "RPBE": -0.24}, "at_this_coverage": {"r²SCAN": {"J_m2": -0.08, "percent_of_the_clean_work": -2.6}}, "agreement": "The methods agree on the sign. In r²SCAN, PBEsol and RPBE it lowers the work of this parting, which isn't the easiest. They span 0.19 eV, or 44% of the largest."}, "with_the_guest_on_the_face_of_the_other_material": {"form": "added, 1.7 Å beyond the outermost plane of the face of SiC", "r²SCAN": {"guest_to_neighbours_A": {"C": [2.42], "Si": [2.45, 2.45, 2.45]}, "largest_move_of_the_host_A": 0.12, "guest_Bader_charge_e": -0.03, "guest_Hirshfeld_moment_muB": 0.15, "change_in_work_function_eV": -0.87, "segregation_energy_eV": -1.46}, "PBEsol": {"guest_Hirshfeld_moment_muB": 0.02}, "RPBE": {"guest_Hirshfeld_moment_muB": 0.01}, "change_in_work_of_separation_eV_per_guest": {"r²SCAN": -1.01, "PBEsol": -1.24, "RPBE": -1.15}, "at_this_coverage": {"r²SCAN": {"J_m2": -0.22, "percent_of_the_clean_work": -6.8}}, "agreement": "The methods agree on the sign. In r²SCAN, PBEsol and RPBE it lowers the work of separation of the interface. They span 0.23 eV, or 19% of the largest."}, "notes_on_the_results": {"doubts": ["In r²SCAN, PBEsol and RPBE, on the faces, the cell without the guest is magnetic, and the guest can change its moments.", "The clean Cu parts more easily within itself, so this isn't where the joint would break, and its own atoms may also gain by staying on the other face."]}}, "structure": {"about": "The lowest form at the interface, relaxed in r²SCAN, in Å, from the guest outwards. The interface is normal to z.", "cell": [[8.849, 2.189, 0.0], [-6.32, 6.568, 0.0], [0.0, 0.0, 24.691]], "atoms": "Ge 0.00 0.00 0.00; Si -0.01 0.00 2.41; Cu -1.29 0.72 -2.03; Cu 0.02 -1.48 -2.03; Cu 1.27 0.76 -2.03; Cu -1.21 -2.24 0.03; Cu -1.33 2.17 0.03; Cu 2.55 0.07 0.03; Cu 1.36 -2.19 0.03; Cu -2.58 -0.08 0.04; Cu 1.22 2.28 0.04; C 1.25 1.23 2.97; C 0.42 -1.71 2.97; C -1.71 0.48 2.97; Cu -2.52 -1.49 -2.03; Cu -0.03 2.93 -2.03; Cu 2.56 -1.43 -2.03; Si 2.93 0.73 2.30; Si -0.85 -2.92 2.30; Si -2.12 2.18 2.30; Si 2.11 -2.19 2.30; Si 0.82 2.93 2.30; Si -2.97 -0.75 2.30; Cu -0.01 1.46 -4.08; Cu 1.27 -0.72 -4.09; Cu -1.26 -0.74 -4.09; Cu -3.80 0.74 -1.99; Cu 1.27 -3.66 -2.00; Cu 2.54 2.92 -1.99; Cu -3.78 2.17 0.19; Cu -2.56 2.94 -2.00; Cu -1.26 -3.69 -2.00; Cu 3.81 -2.17 0.12; Cu 3.83 0.75 -2.00; C 3.36 -0.97 2.97; C -0.87 3.41 2.97; C -2.54 -2.44 2.97; Cu 2.53 1.46 -4.06; Cu -2.53 1.47 -4.06; Cu 0.00 -2.93 -4.06; Cu 5.07 -0.02 0.12; Cu -5.08 0.01 0.18; Si 1.25 1.22 4.86; Si 0.41 -1.71 4.86; Si -1.71 0.48 4.86; C -3.80 2.67 2.96; C -4.65 -0.25 2.96; Cu 1.26 3.63 -4.07; Cu -3.78 -0.72 -4.07; Cu 2.51 -2.91 -4.07; Cu -2.52 -2.93 -4.06; Cu -1.28 3.66 -4.06; Cu 3.81 -0.72 -4.06; Cu 5.06 -1.46 -1.97; Si 5.04 -1.46 2.28; C 1.67 -0.49 5.48; C -0.44 1.70 5.48; C -1.28 -1.22 5.48; Si -5.07 1.46 2.32; Si 3.36 -0.97 4.86; Si -0.86 3.40 4.86; Si -2.54 -2.44 4.86; Cu 0.00 0.00 -6.14; C 2.51 2.43 5.49; C 0.83 -3.41 5.49; C -3.39 0.97 5.49; Cu 1.26 2.19 -6.13; Cu 1.26 -2.19 -6.13; Cu -2.53 0.00 -6.13; Cu 2.53 0.00 -6.13; Cu -1.28 2.19 -6.13; Cu -1.27 -2.20 -6.13; Cu -5.06 1.46 -4.07; Cu 6.30 -2.19 0.12; Cu -6.30 2.21 0.18; Si -3.80 2.67 4.86; Si -4.65 -0.25 4.86; C 3.78 -2.68 5.49; C 4.62 0.24 5.49; Cu 3.78 -2.18 -6.13; Cu -3.80 2.19 -6.13; Si 1.67 -0.49 7.38; Si -0.44 1.70 7.38; Si -1.28 -1.22 7.38; C -6.76 1.95 2.96; Cu -5.06 0.00 -6.12; Cu 5.06 0.00 -6.13; C -0.01 0.00 8.00; Si 2.52 2.43 7.39; Si 0.83 -3.41 7.39; Si -3.39 0.97 7.39; Cu 1.26 0.73 -8.19; Cu -0.01 -1.46 -8.19; Cu -1.27 0.73 -8.19; Si -6.75 1.95 4.86; C 2.94 0.72 8.01; C 2.09 -2.19 8.01; C 0.83 2.91 8.01; C -0.86 -2.92 8.01; C -2.12 2.19 8.01; C -2.96 -0.73 8.01; Cu 2.52 -1.45 -8.19; Cu -0.02 2.92 -8.19; Cu -2.53 -1.47 -8.19; Si 3.78 -2.68 7.39; Si 4.62 0.24 7.39; C 6.73 -1.95 5.49; Cu 2.52 2.92 -8.17; Cu 1.26 -3.65 -8.17; Cu -3.80 0.73 -8.17; Cu 3.80 0.73 -8.19; Cu -1.28 -3.66 -8.19; Cu -2.54 2.93 -8.19; Cu 6.31 -2.20 -6.13; Cu -6.33 2.19 -6.13; C -5.07 1.46 8.00; C 5.04 -1.46 8.02; Cu 5.05 -1.46 -8.20; Si -0.01 0.00 9.89; Si 6.73 -1.95 7.39; Cu -0.03 1.45 -10.25; Cu 1.26 -0.71 -10.25; Cu -1.26 -0.74 -10.25; Si 2.94 0.73 9.91; Si 2.08 -2.19 9.92; Si 0.83 2.91 9.92; Si -0.86 -2.93 9.91; Si -2.13 2.19 9.91; Si -2.96 -0.73 9.92; Cu 2.53 1.46 -10.24; Cu -0.02 -2.94 -10.24; Cu -2.55 1.47 -10.24; C 1.25 1.20 10.53; C 0.39 -1.70 10.53; C -1.69 0.50 10.53; Cu 2.50 -2.89 -10.25; Cu 1.23 3.62 -10.25; Cu -3.77 -0.73 -10.25; Cu 3.79 -0.71 -10.27; Cu -1.30 3.65 -10.27; Cu -2.53 -2.94 -10.27; C 3.35 -0.98 10.54; C -0.85 3.40 10.54; C -2.54 -2.43 10.54; Si -5.07 1.46 9.91; Si 5.04 -1.46 9.93; C -4.64 -0.25 10.48; C -3.81 2.68 10.48; Cu -5.07 1.46 -10.23; Cu -0.01 0.00 -12.34; Cu 1.29 2.08 -12.29; Cu 1.13 -2.18 -12.29; Cu -2.47 0.09 -12.29; Cu 2.56 -0.03 -12.34; Cu -1.27 2.24 -12.34; Cu -1.33 -2.21 -12.34; C -6.76 1.94 10.48; Cu -3.84 2.27 -12.26; Cu 3.73 -2.14 12.34; Cu -4.98 -0.01 -12.26; Cu 5.11 0.01 12.34; Cu -6.39 2.11 -12.26; Cu 6.28 -2.26 12.34"}, "run_times": ["relaxations with the learned potential PET-MAD, which propose the guest's sites, 3 runs (108 to 163 atoms): 124 to 450 s each on 16 vCPUs (AMD EPYC, Intel Xeon).", "r²SCAN relaxation, 13 runs (108 to 163 atoms): 84 to 407 s each on 8 vCPUs (AMD EPYC, Intel Xeon).", "r²SCAN single point, with a search for lower electronic states, in the DFT code, 8 runs (108 to 163 atoms): 354 to 1,707 s each on 16 vCPUs (AMD EPYC, Intel Xeon).", "r²SCAN single point, with a search for lower electronic states, in the DFT code, 3 runs (108 to 163 atoms): 36 to 86 s each on one H200.", "PBEsol stresses of the perfect crystal, for its lattice, in the DFT code (1 atoms): 4 s on 16 vCPUs (AMD EPYC).", "PBEsol single point, with a search for lower electronic states, in the DFT code, 2 runs (108 atoms): 428 to 1,087 s each on 8 vCPUs (AMD EPYC, Intel Xeon).", "RPBE stresses of the perfect crystal, for its lattice, in the DFT code (1 atoms): 5 s on 16 vCPUs (AMD EPYC).", "RPBE single point, with a search for lower electronic states, in the DFT code, 2 runs (108 atoms): 426 to 579 s each on 8 vCPUs (AMD EPYC, Intel Xeon).", "PBEsol single point, with a search for lower electronic states, in the DFT code (163 atoms): 557 s on 16 vCPUs (Intel Xeon).", "PBEsol single point, with a search for lower electronic states, in the DFT code, 2 runs (163 atoms): 23 to 76 s each on one H200.", "RPBE single point, with a search for lower electronic states, in the DFT code (163 atoms): 390 s on 16 vCPUs (AMD EPYC).", "RPBE single point, with a search for lower electronic states, in the DFT code, 2 runs (163 atoms): 25 to 63 s each on one H200.", "r²SCAN relaxation (163 atoms): 30 s on one H200.", "r²SCAN relaxation, 5 runs (163 to 164 atoms): 718 to 3,165 s each on 16 vCPUs (AMD EPYC, Intel Xeon).", "r²SCAN single point, with a search for lower electronic states, in the DFT code, 2 runs (163 to 164 atoms): 1,321 to 1,420 s each on 32 vCPUs (AMD EPYC).", "PBEsol single point, with a search for lower electronic states, in the DFT code, 2 runs (163 to 164 atoms): 62 to 83 s each on one H100.", "RPBE single point, with a search for lower electronic states, in the DFT code, 2 runs (163 to 164 atoms): 71 to 93 s each on one H100."]}